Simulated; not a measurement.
{"formula": "LaRuC2", "space_group": "Amm2", "property": "Bader charges", "method": {"name": "r²SCAN, with Bader's analysis of the density", "program": "our DFT code", "known_error": "In our tests on over 100 crystals, our DFT code's and VASP's mean charges of an element differed by 0.01 e in the median, and by about 0.3 e at most, in perchlorates, where our DFT code's match a calculation with all the electrons."}, "notes": ["A Bader charge is not an oxidation state: in a salt it's usually smaller, and in an alloy it also counts how the atoms share the space.", "Our own script averages the atoms' charges, and gives any maximum of the density on a bond between two like atoms of a non-metal or metalloid to those atoms.", "Electrons between the atoms, as in an electride, count as an atom's unless the density has a maximum there."], "caution": "The crystal's structure or ground state is in some doubt; see the notes after the results.", "structure": {"cell": {"a": 4.098, "b": 4.747, "c": 6.262}, "sites": [["La", "2a", 0, 0, 0], ["Ru", "2b", 0.5, 0, 0.3813], ["C", "4e", 0.5, 0.1454, 0.7034]], "relaxed_in": "r²SCAN", "starting_structure": "a calculated one from the Alexandria database"}, "values": {"mean_charges_e": {"La": 1.7, "Ru": 0.0, "C": -0.85}, "mean_basin_volumes_Å3": {"La": 20.2, "Ru": 18.4, "C": 11.2}}, "ground_state": {"method": "r²SCAN", "program": "our DFT code", "energy_above_hull_meV_per_atom": 44, "magnetic_order": "none"}, "notes_on_the_results": {"notes": ["The remaining notes are on the crystal's structure and ground state.", "Another structure of this formula, one built by analogy with a form of GdRuC₂, in space group Cmcm, lies 18 meV per atom below the crystal."]}, "run_times": {"this_property": ["Our DFT code, r²SCAN single point with Bader charges (4 atoms, 3,528 k-points): 40 s on 4 vCPUs (AMD EPYC)."]}}